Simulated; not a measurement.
{"formula": "K2PbP2O7", "space_group": "P-1", "property": "electric field gradients and quadrupole couplings", "method": {"name": "r²SCAN", "program": "dft", "known_error": "In our tests on 74 crystals, 83 quadrupole couplings of various elements lay typically 10% from the measured ones, and within 25% four times in five, though small ones can be far off."}, "notes": ["The gradients are for atoms at rest. Vzz is the tensor's principal value of largest size. A coupling is the size of eQVzz/h, for the isotope's tabulated quadrupole moment Q (Stone, IAEA, INDC(NDS)-0833, 2021). A site's number counts its element's sites in the structure's order.", "Spin–orbit coupling is left out, which can move the gradients at and beside Pb. In our tests it moved some heavy elements' by next to nothing, and Bi's in Bi₂Se₃ by over half.", "We haven't compared a gradient at Pb with measurement, so the known error doesn't cover it.", "The remaining notes are on the crystal's structure and ground state.", "The gap in r²SCAN is typically 20 to 30% too narrow, by our tests.", "With spin–orbit coupling a gap in r²SCAN is usually too narrow, so it needn't be nearer the real one than the gap without."], "caution": "Some of these results are doubtful; see the notes after them.", "structure": {"cell": {"a": 5.646, "b": 6.928, "c": 10.053, "alpha": 103.23, "beta": 98.32, "gamma": 105.92}, "sites": [["K", "2i", 0.112, 0.2655, 0.0047], ["K", "2i", 0.329, 0.5925, 0.7672], ["Pb", "2i", 0.139, 0.1442, 0.378], ["P", "2i", 0.2742, 0.6722, 0.3732], ["P", "2i", 0.4834, 0.8877, 0.176], ["O", "2i", 0.0565, 0.7601, 0.3529], ["O", "2i", 0.2015, 0.4477, 0.279], ["O", "2i", 0.2461, 0.9851, 0.817], ["O", "2i", 0.3086, 0.0239, 0.1844], ["O", "2i", 0.3771, 0.6915, 0.0541], ["O", "2i", 0.3857, 0.6955, 0.5244], ["O", "2i", 0.4962, 0.1868, 0.6802]], "relaxed_in": "r²SCAN", "starting_structure": "a guess, made by putting other elements into another crystal's structure, and relaxing or resizing it with learned potentials"}, "values": {"sites": {"K1": {"Vzz_1e21_V_per_m2": 2.64, "asymmetry": 0.94, "Vzz_axis": "at 66° to its shortest bond (to O)", "isotope": "39K", "quadrupole_coupling_size_MHz": 3.85, "highest_NQR_line_MHz": 2.19}, "K2": {"Vzz_1e21_V_per_m2": 1.46, "asymmetry": 0.95, "Vzz_axis": "at 82° to its shortest bond (to O)", "isotope": "39K", "quadrupole_coupling_size_MHz": 2.13, "highest_NQR_line_MHz": 1.21}, "Pb": {"Vzz_1e21_V_per_m2": -8.15, "asymmetry": 0.87}, "P1": {"Vzz_1e21_V_per_m2": 6.09, "asymmetry": 0.25}, "P2": {"Vzz_1e21_V_per_m2": 6.25, "asymmetry": 0.33}, "O1": {"Vzz_1e21_V_per_m2": 7.7, "asymmetry": 0.22, "isotope": "17O", "quadrupole_coupling_size_MHz": 4.77, "highest_NQR_line_MHz": 1.42}, "O2": {"Vzz_1e21_V_per_m2": 8.27, "asymmetry": 0.22, "isotope": "17O", "quadrupole_coupling_size_MHz": 5.12, "highest_NQR_line_MHz": 1.52}, "O3": {"Vzz_1e21_V_per_m2": 8.65, "asymmetry": 0.27, "isotope": "17O", "quadrupole_coupling_size_MHz": 5.36, "highest_NQR_line_MHz": 1.58}, "O4": {"Vzz_1e21_V_per_m2": 9.11, "asymmetry": 0.44, "isotope": "17O", "quadrupole_coupling_size_MHz": 5.64, "highest_NQR_line_MHz": 1.63}, "O5": {"Vzz_1e21_V_per_m2": 7.95, "asymmetry": 0.04, "isotope": "17O", "quadrupole_coupling_size_MHz": 4.92, "highest_NQR_line_MHz": 1.48}, "O6": {"Vzz_1e21_V_per_m2": 7.9, "asymmetry": 0.49, "isotope": "17O", "quadrupole_coupling_size_MHz": 4.89, "highest_NQR_line_MHz": 1.41}, "O7": {"Vzz_1e21_V_per_m2": 12.3, "asymmetry": 0.55, "isotope": "17O", "quadrupole_coupling_size_MHz": 7.63, "highest_NQR_line_MHz": 2.18}}}, "ground_state": {"method": "r²SCAN", "program": "dft", "energy_above_hull_meV_per_atom": 0, "magnetic_order": "none"}, "notes_on_the_results": {"notes": ["Where the asymmetry is near 1, Vzz's sign and axis say little."]}, "run_times": {"this_property": ["r²SCAN single point with electric field gradients (24 atoms, 120 k-points): 14 s on 16 vCPUs (Intel Xeon)."]}}